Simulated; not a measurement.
{"formula": "Sc4Mg3Co2", "space_group": "P2/m", "property": "magnetic ground state among collinear orders", "method": {"name": "r²SCAN", "program": "dft", "known_error": "On metals of V to Ni other than oxides and halides in our tests, it told rightly whether a magnet has a net moment or is an antiferromagnet in 82 of 96, made strong magnets' net moments 14% too large on average, and gave moments to 13 of 22 that have no magnetic order. Its competing phases and elements may have used any of our builds. Put on one zero, their energies agreed within 0.13 meV per atom in nine of ten, but about one magnetic run in fifty ended in another state."}, "notes": ["The moments are spins alone, and a site's is that within a sphere whose radius is about 0.4 of its atom's shortest bond.", "A label such as Sc1 counts that element's sites, in the structure's order.", "r²SCAN puts the magnetic metals Cr, Fe and Co too low in energy beside many of their compounds, so one that has been made can seem unstable, most of all where that element is among its competing phases.", "Plain r²SCAN's moments in the antiferromagnetic metals that we tested were about right where the measured ones are large, but 1 to 2 μB too high where those are about 2 μB or less. Plain r²SCAN also gives moments, small or large, to many metals that have no magnetic order."], "caution": "Some of these results are doubtful; see the notes after them.", "values": {"magnetic_order": "antiferromagnetic", "kind_of_order_is_decided_in_this_method": false, "net_moment_μB_per_formula_unit": 0.0, "site_moments_μB": {"Sc1": [0.17, -0.17], "Sc2": [0.15, -0.15], "Co": [1.13, -1.13]}, "list_of_orders": [{"order": "the ground state's order (spins opposed in none of the Co–Co pairs at 2.33 Å, none at 3.35 Å, none at 5.90 Å and all at 6.60 Å)", "energy_meV_per_magnetic_atom": -2.8}, {"order": "parallel spins", "energy_meV_per_magnetic_atom": 0}, {"order": "spins opposed in none of the Co–Co pairs at 2.33 Å, none at 3.35 Å, all at 5.90 Å and none at 6.60 Å", "energy_meV_per_magnetic_atom": 0.7}, {"order": "spins opposed in none of the Co–Co pairs at 2.33 Å, none at 3.35 Å, all at 5.90 Å and all at 6.60 Å", "energy_meV_per_magnetic_atom": 5.0}, {"order": "spins opposed in all of the Co–Co pairs at 2.33 Å, none at 3.35 Å, none at 5.90 Å and all at 6.60 Å (0.9 μB on Co)", "energy_meV_per_magnetic_atom": 73}]}, "structure": {"cell": {"a": 7.363, "b": 3.364, "c": 7.918, "beta": 109.78}, "sites": [["Sc", "2m", 0.0983, 0, 0.7203], ["Sc", "2m", 0.3971, 0, 0.1699], ["Mg", "1b", 0, 0.5, 0], ["Mg", "2n", 0.2917, 0.5, 0.4935], ["Co", "2n", 0.3475, 0.5, 0.8904]], "relaxed_in": "r²SCAN", "starting_structure": "a calculated one, made by putting other elements into a structure from the Materials Project or the Crystallography Open Database and relaxing it with the learned potential PET-OMat"}, "ground_state": {"method": "r²SCAN", "program": "dft", "energy_above_hull_meV_per_atom": 85}, "notes_on_the_results": {"notes": ["By their coarse meshes of k-points, the list's energies can be several meV off.", "The magnetic order is undecided, since the lowest states are too close to rank with confidence. One of them has a net moment of 0.8 μB per formula unit, and the values are for another. Spins are parallel out to 5.93 Å, and opposed in all of the Co–Co pairs at 6.56 Å and in none at 6.73 Å. The spins form (001) layers 1.6 to 5.8 Å apart, two up and two down.", "This is the lowest state found from 18 collinear starts. The list's distances and energies, per Co, are from rougher runs with fewer k-points, on the structure relaxed from parallel spins. With the two compared states relaxed and with the full k-points, this state lies 3.2 meV per Co below parallel spins. The list leaves out further states, from +51 up."]}}